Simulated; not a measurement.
{"formula": "ZrIr2Zn", "space_group": "P4/mmm", "property": "electric field gradients and quadrupole couplings", "method": {"name": "r²SCAN", "program": "dft", "known_error": "These runs use's own PAW data, which differ from the ground state's."}, "notes": ["The gradients are for atoms at rest. Vzz is the tensor's principal value of largest size. A coupling is the size of eQVzz/h, for the isotope's tabulated quadrupole moment Q (Stone, IAEA, INDC(NDS)-0833, 2021).", "Spin–orbit coupling is left out, which can move the gradients at and beside Ir. In our tests it moved some heavy elements' by next to nothing, and Bi's in Bi₂Se₃ by over half."], "caution": "Some of these results are doubtful; see the notes after them.", "structure": {"cell": {"a": 3.243, "c": 5.97}, "sites": [["Zr", "1a", 0, 0, 0], ["Ir", "2h", 0.5, 0.5, 0.2634], ["Zn", "1b", 0, 0, 0.5]], "relaxed_in": "r²SCAN", "starting_structure": "a calculated one from the Open Quantum Materials Database"}, "values": {"sites": {"Zr": {"Vzz_1e21_V_per_m2": 2.99, "asymmetry": 0.0, "isotope": "91Zr", "quadrupole_coupling_size_MHz": 12.7, "highest_NQR_line_MHz": 3.82}, "Ir": {"Vzz_1e21_V_per_m2": -21.1, "asymmetry": 0.0, "Vzz_axis": "along c (towards a neighbouring Ir)", "isotope": "191Ir", "quadrupole_coupling_size_MHz": 416, "highest_NQR_line_MHz": 208}, "Zn": {"Vzz_1e21_V_per_m2": -0.93, "asymmetry": 0.0, "isotope": "67Zn", "quadrupole_coupling_size_MHz": 2.75, "highest_NQR_line_MHz": 0.825}}}, "ground_state": {"method": "r²SCAN", "program": "dft", "energy_above_hull_meV_per_atom": 37, "magnetic_order": "none"}, "notes_on_the_results": {"notes": ["By Löwdin's projections in the DFT code, Ir's d orbitals hold 8.19 electrons, and dxy + dx²−y² − (dxz + dyz)/2 − dz² is 0.00, with z along the axis of Vzz. These counts move charge from anions to cations, so they compare only between sites with like neighbours, and to about 0.03 electron. A positive imbalance makes Vzz more positive, but uneven p orbitals, which aren't counted, often outweigh it.", "The gradient at Ir is less sure than the known error says.", "At Zr and Zn, a coarser mesh of k-points may change the gradient by up to a quarter, or by 0.04 × 10²¹ V/m² where it is small.", "The remaining notes are on the crystal's structure and ground state.", "The crystal lies 37 meV per atom above another structure of this formula, one from the Materials Project in space group Fm-3m."]}, "run_times": {"this_property": ["r²SCAN single point with electric field gradients (4 atoms, 15,028 k-points): 86 s on 4 vCPUs (Intel Xeon).", "r²SCAN single point with electric field gradients on a coarser k-mesh as a check (4 atoms, 6,084 k-points): 15 s on 4 vCPUs (Intel Xeon).", "r²SCAN single point (4 atoms, 3,200 k-points): 19 s on 4 vCPUs (Intel Xeon).", "Together these used 8.0 vCPU-minutes."]}}